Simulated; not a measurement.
{"series": "decomposition of an adsorbed fragment, as the crystal changes (reaction: In(CH₃)₂* → InCH₃* + CH₃*; face: (10-10); cover of the other sites: none; site: two bonded surface atoms; group's atom: the anion; other atom's group: H)", "what_changes": "the crystal", "about": "These values are gathered from the members' own records, and the series may have further members that aren't given here. A pair of members is compared in the methods that have both. The methods disagree on it if two put it in opposite orders, each by more than any stated margin, and it's otherwise too close to tell if one is within that margin. Signs are counted likewise. A percentage is null where the mean size is within the margin. Agreement between methods doesn't show that they're right.", "quantities": [{"quantity": "the barrier from the lowest earlier minimum on the surface to the saddle, in eV", "methods_and_checks": ["Plane-wave PAW DFT on slabs in the DFT code, with no zero-point terms. A learned potential proposed the structures, r²SCAN+rVV10 converged them, and any other method is a single point on those. This sort of step missed our check against measurements. Against a barrier that we estimated from the measured lifetime of SiH₃ on Si(001) and an assumed prefactor, with zero-point terms added and the lowest of our mechanisms, r²SCAN+rVV10 was 0.34 eV too low (36% of its size). On the same structures the error was 0.34 eV (37%) in HSE06-D3(BJ), 0.53 eV (56%) in rev-vdW-DF2, 0.40 eV (43%) in RPBE. RPBE has no dispersion term, so can put a state that dispersion binds, as it does a large adsorbed molecule, far too high. The methods' agreement is therefore also counted without it."], "members": [{"member": "GaN, at two bonded surface atoms (Ga–H and N–In(CH₃)₂)", "note": "Its own record lists a doubt.", "r²SCAN+rVV10": 0.14, "HSE06-D3(BJ)": 0.13, "rev-vdW-DF2": 0.18, "RPBE": 0.2, "ωB97M-V": 0.17}, {"member": "InN, at two bonded surface atoms (In–H and N–In(CH₃)₂)", "note": "Its own record lists a doubt.", "r²SCAN+rVV10": 0.18, "HSE06-D3(BJ)": 0.19, "rev-vdW-DF2": 0.23, "RPBE": 0.2}], "agreement": {"margin": 0.03, "all methods but RPBE": {"on_each_member's_sign": {"agree": 2, "disagree": 0}, "on_each_pair's_order": {"agree": 1, "disagree": 0}}, "all methods": {"on_each_member's_sign": {"agree": 2, "disagree": 0}, "on_each_pair's_order": {"agree": 0, "disagree": 0, "too_close_to_tell": 1}}, "HSE06-D3(BJ) against r²SCAN+rVV10": {"on_each_member's_sign": {"agree": 2, "disagree": 0}, "on_each_pair's_order": {"agree": 1, "disagree": 0}, "mean_difference": 0.0, "mean_absolute_difference_as_percent_of_the_mean_size": 6.3, "mean_absolute_difference_in_changes_between_members_as_percent_of_their_mean_size": 50.0}, "rev-vdW-DF2 against r²SCAN+rVV10": {"on_each_member's_sign": {"agree": 2, "disagree": 0}, "on_each_pair's_order": {"agree": 1, "disagree": 0}, "mean_difference": 0.045, "mean_absolute_difference_as_percent_of_the_mean_size": 28.1, "mean_absolute_difference_in_changes_between_members_as_percent_of_their_mean_size": 25.0}, "RPBE against r²SCAN+rVV10": {"on_each_member's_sign": {"agree": 2, "disagree": 0}, "on_each_pair's_order": {"agree": 0, "disagree": 0, "too_close_to_tell": 1}, "mean_difference": 0.04, "mean_absolute_difference_as_percent_of_the_mean_size": 25.0, "mean_absolute_difference_in_changes_between_members_as_percent_of_their_mean_size": 100.0}}}, {"quantity": "the largest rise on the whole way from the reactants to the products, any desorption included, in eV", "methods_and_checks": ["Plane-wave PAW DFT on slabs in the DFT code, with no zero-point terms. A learned potential proposed the structures, r²SCAN+rVV10 converged them, and any other method is a single point on those. This sort of step missed our check against measurements. Against a barrier that we estimated from the measured lifetime of SiH₃ on Si(001) and an assumed prefactor, with zero-point terms added and the lowest of our mechanisms, r²SCAN+rVV10 was 0.34 eV too low (36% of its size). On the same structures the error was 0.34 eV (37%) in HSE06-D3(BJ), 0.53 eV (56%) in rev-vdW-DF2, 0.40 eV (43%) in RPBE. RPBE has no dispersion term, so can put a state that dispersion binds, as it does a large adsorbed molecule, far too high. The methods' agreement is therefore also counted without it."], "members": [{"member": "GaN, at two bonded surface atoms (Ga–H and N–In(CH₃)₂)", "note": "Its own record lists a doubt.", "r²SCAN+rVV10": 0.14, "HSE06-D3(BJ)": 0.13, "rev-vdW-DF2": 0.18, "RPBE": 0.2, "ωB97M-V": 0.17}, {"member": "InN, at two bonded surface atoms (In–H and N–In(CH₃)₂)", "note": "Its own record lists a doubt.", "r²SCAN+rVV10": 0.18, "HSE06-D3(BJ)": 0.19, "rev-vdW-DF2": 0.23, "RPBE": 0.2}], "agreement": {"margin": 0.03, "all methods but RPBE": {"on_each_member's_sign": {"agree": 2, "disagree": 0}, "on_each_pair's_order": {"agree": 1, "disagree": 0}}, "all methods": {"on_each_member's_sign": {"agree": 2, "disagree": 0}, "on_each_pair's_order": {"agree": 0, "disagree": 0, "too_close_to_tell": 1}}, "HSE06-D3(BJ) against r²SCAN+rVV10": {"on_each_member's_sign": {"agree": 2, "disagree": 0}, "on_each_pair's_order": {"agree": 1, "disagree": 0}, "mean_difference": 0.0, "mean_absolute_difference_as_percent_of_the_mean_size": 6.3, "mean_absolute_difference_in_changes_between_members_as_percent_of_their_mean_size": 50.0}, "rev-vdW-DF2 against r²SCAN+rVV10": {"on_each_member's_sign": {"agree": 2, "disagree": 0}, "on_each_pair's_order": {"agree": 1, "disagree": 0}, "mean_difference": 0.045, "mean_absolute_difference_as_percent_of_the_mean_size": 28.1, "mean_absolute_difference_in_changes_between_members_as_percent_of_their_mean_size": 25.0}, "RPBE against r²SCAN+rVV10": {"on_each_member's_sign": {"agree": 2, "disagree": 0}, "on_each_pair's_order": {"agree": 0, "disagree": 0, "too_close_to_tell": 1}, "mean_difference": 0.04, "mean_absolute_difference_as_percent_of_the_mean_size": 25.0, "mean_absolute_difference_in_changes_between_members_as_percent_of_their_mean_size": 100.0}}}, {"quantity": "the reaction energy, in eV", "methods_and_checks": ["Plane-wave PAW DFT on slabs in the DFT code, with no zero-point terms. A learned potential proposed the structures, r²SCAN+rVV10 converged them, and any other method is a single point on those. This sort of step missed our check against measurements. Against a barrier that we estimated from the measured lifetime of SiH₃ on Si(001) and an assumed prefactor, with zero-point terms added and the lowest of our mechanisms, r²SCAN+rVV10 was 0.34 eV too low (36% of its size). On the same structures the error was 0.34 eV (37%) in HSE06-D3(BJ), 0.53 eV (56%) in rev-vdW-DF2, 0.40 eV (43%) in RPBE. RPBE has no dispersion term, so can put a state that dispersion binds, as it does a large adsorbed molecule, far too high. The methods' agreement is therefore also counted without it."], "members": [{"member": "GaN, at two bonded surface atoms (Ga–H and N–In(CH₃)₂)", "note": "Its own record lists a doubt.", "r²SCAN+rVV10": -0.68, "HSE06-D3(BJ)": -0.76, "rev-vdW-DF2": -0.85, "RPBE": -0.75, "ωB97M-V": -0.64}, {"member": "InN, at two bonded surface atoms (In–H and N–In(CH₃)₂)", "note": "Its own record lists a doubt.", "r²SCAN+rVV10": -0.85, "HSE06-D3(BJ)": -0.99, "rev-vdW-DF2": -1.01, "RPBE": -0.95}], "agreement": {"margin": 0.03, "all methods but RPBE": {"on_each_member's_sign": {"agree": 2, "disagree": 0}, "on_each_pair's_order": {"agree": 1, "disagree": 0}}, "all methods": {"on_each_member's_sign": {"agree": 2, "disagree": 0}, "on_each_pair's_order": {"agree": 1, "disagree": 0}}, "HSE06-D3(BJ) against r²SCAN+rVV10": {"on_each_member's_sign": {"agree": 2, "disagree": 0}, "on_each_pair's_order": {"agree": 1, "disagree": 0}, "mean_difference": -0.11, "mean_absolute_difference_as_percent_of_the_mean_size": 14.4, "mean_absolute_difference_in_changes_between_members_as_percent_of_their_mean_size": 35.3}, "rev-vdW-DF2 against r²SCAN+rVV10": {"on_each_member's_sign": {"agree": 2, "disagree": 0}, "on_each_pair's_order": {"agree": 1, "disagree": 0}, "mean_difference": -0.165, "mean_absolute_difference_as_percent_of_the_mean_size": 21.6, "mean_absolute_difference_in_changes_between_members_as_percent_of_their_mean_size": 5.9}, "RPBE against r²SCAN+rVV10": {"on_each_member's_sign": {"agree": 2, "disagree": 0}, "on_each_pair's_order": {"agree": 1, "disagree": 0}, "mean_difference": -0.085, "mean_absolute_difference_as_percent_of_the_mean_size": 11.1, "mean_absolute_difference_in_changes_between_members_as_percent_of_their_mean_size": 17.6}}}]}